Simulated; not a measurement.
{"formula": "K7BaY2B15O30", "space_group": "R32", "property": "point defect", "of": {"defect": "K vacancy", "site": ["K", "9e", 0.4656, 0, 0.5]}, "method": {"name": "r²SCAN supercell at one k-point, searched from several starting structures in PBEsol, corrected for its size, and set against HSE06's band edges", "program": "VASP 6.6.1, with our DFT code for the band edges and the permittivity, and pydefect 0.10.1 for the correction"}, "notes": ["The remaining notes are on the crystal's structure and ground state.", "The gap in r²SCAN is typically 20 to 30% too narrow, by our tests."], "caution": "Some of these results are doubtful; see the notes after them.", "structure": {"cell": {"a": 13.005, "c": 15.849}, "sites": [["K", "3a", 0, 0, 0], ["K", "9d", 0.4888, 0, 0], ["K", "9e", 0.4656, 0, 0.5], ["Ba", "3b", 0, 0, 0.5], ["Y", "6c", 0, 0, 0.2685], ["B", "9d", 0.7484, 0, 0], ["B", "18f", 0.0795, 0.544, 0.2874], ["B", "18f", 0.1006, 0.8711, 0.1297], ["O", "18f", 0.005, 0.8167, 0.0756], ["O", "18f", 0.0082, 0.4746, 0.2203], ["O", "18f", 0.0364, 0.5974, 0.3406], ["O", "18f", 0.0367, 0.1455, 0.6314], ["O", "18f", 0.0639, 0.1671, 0.1955]], "relaxed_in": "r²SCAN", "starting_structure": "a measured one from the Crystallography Open Database"}, "values": {"stable_charges": null, "transition_levels": null, "formation_energy_with_fermi_level_at_valence_band_top_eV": null, "formation_energy_with_fermi_level_in_mid_gap_eV": null}, "ground_state": {"method": "r²SCAN", "program": "our DFT code", "energy_above_hull_meV_per_atom": 4, "magnetic_order": "none"}, "notes_on_the_results": {"notes": ["Charges from +1 to −1 were calculated, in a supercell of 110 atoms whose images lie 13.0 Å apart. There, at one mean-value k-point, away from Γ, VASP relaxed seven defect structures with PBEsol, and then, with r²SCAN, the best at each charge that the defect held. A relaxation stops, often at its first step in the second functional, once it is predicted to gain under 4 meV more in the first or 8 meV in the second, and that gain is counted. One that runs out of steps may have up to 50 meV left. The size correction (after Kumagai and Oba) uses a static permittivity of 6.3 to 7.7 by axis. Of three sites it is on the one that is lowest at a charge of −1, by 0.03 and 0.04 eV in PBEsol. Its other charges were started only there, and on another site its levels may differ.", "The band edges are HSE06's, by our DFT code, 6.2 eV apart. Aligned by the mean electrostatic potential, HSE06's valence-band top lies 0.85 eV below r²SCAN's, and its conduction-band bottom 0.33 eV above r²SCAN's, whose gap is 5.00 eV with the supercell's settings. Unless it is said below, a deep level stays put while those edges move, so its depth changes by that edge's shift.", "The defect's levels aren't settled, since at a charge of +1 and 0 a run didn't finish or didn't settle.", "The study goes on without counting those runs of the defect, so none of the numbers below is settled. That leaves no calculated state at a charge of +1, though one there may be stable. It may lie far lower, so any formation energy below may be far too high, and any charge beyond those that were calculated is a guess. As the Fermi level rises through the gap, the defect's charge goes from 0 to −1. (0/−1) lies 1.89 eV above the valence-band top and 4.29 eV below the conduction-band bottom: its hole traps itself on a single O (one with 1 B, 1 K and 1 Y neighbours). That comes from the closed shell's own orbital, counted from the band edge, which avoids the self-interaction that spreads such a carrier. This level moves with that edge, so HSE06's shift is no part of its depth.", "At a charge of −1, its 8 nearest O (at first 2.80 to 3.20 Å away) move by 0.1 to 0.4 Å outwards, and its 2 nearest B (at first 3.28 Å away) move about 0.2 Å outwards. At a charge of 0 the defect has the trapped hole. 83% of its orbital is on one O. The O's bond to B, of 1.33 Å, lengthens by 0.05 Å, its bond to Y, of 2.20 Å, lengthens by 0.22 Å, and its bond to K, of 2.73 Å, lengthens by 0.29 Å.", "Formation energy, not settled: 0.88 eV with the Fermi level in mid-gap (2.08 eV at the valence-band top and −2.21 eV at the conduction-band bottom), under the conditions of growth that favour the defect most, with a chemical potential, counted from the element at 0 K, of −2.59 eV for K, in equilibrium with O₂ gas at 1000 K and 1 bar, solid K₂B₄O₇ from the Materials Project, solid YBO₃ from the Materials Project, solid KBaY(BO₃)₂ from the Materials Project and solid KBaB₅O₉ from the Materials Project. Under the conditions that favour it least, it costs 1.77 eV more. Where the energy is below zero, the defect would form until it had moved the Fermi level. These energies put the crystal 4 meV per atom above its competing phases of other formulas, which is within the functional's error, so it is taken as level with them, which narrows the chemical potentials' range or fixes them.", "At a charge of 0 the defect can capture an electron from the conduction-band bottom, which frees 4.29 eV. Its luminescence isn't settled, since its levels aren't, so these numbers are only for information. The atoms then move, by 3.9 amu^½ Å in mass-weighted distance, and give 1.53 eV to phonons, so the emission peaks at 2.76 eV. Of that relaxation, 0.43 eV is the correction for the cell's size, mostly for the ions' polarisation beyond it. The motion and its forces are only those within the cell. By the forces that set off that motion, the phonons' mean energy is 102 meV, and so the Huang–Rhys factor is 15. That makes the band 0.93 eV wide at half its height in the cold, and 0.95 eV at 300 K. The two states' parabolas cross 1.2 eV up, which is the classical barrier to capture without light. Any error in HSE06's gap passes into these energies.", "At a charge of +1 and 0 at least one starting structure didn't settle, or rearranged the whole cell, and is left out."], "on_the_method": {"known_error": "This sort of defect wasn't checked systematically, but donors' levels deeper than 0.1 eV were 0.4 eV from measured ones on average, and anion vacancies' 0.6 eV; formation energies were 0.5 eV off for Schottky and Frenkel pairs, nearly all in halides, and a like calculation of neutral oxygen vacancies was 0.8 eV off."}}, "run_times": {"this_property": ["Our DFT code, r²SCAN single point (55 atoms, 3×3×3 k-mesh): 13 s on 16 vCPUs (Intel Xeon).", "Our DFT code, HSE06 single point (55 atoms, 2×2×2 k-mesh): 1.7 min on 16 vCPUs (AMD EPYC).", "Our DFT code, r²SCAN single point with band energies (55 atoms, 32 k-points, bands at 4 k-points): 26 s on 16 vCPUs (Intel Xeon).", "Our DFT code, r²SCAN DFPT Γ-point phonons, permittivity and Born charges with their ground state (55 atoms, 3×3×3 k-mesh, further k-points of its own for the field's response): 8.7 min on 16 vCPUs (Intel Xeon).", "pydefect, finite-size charge corrections, 10 runs: 2 to 3 s each on 4 vCPUs, summing to 23 s.", "Its runs, timed or not, include those on the perfect crystal, and any on an element, but not those behind its hull of competing phases."]}}